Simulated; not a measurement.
{"formula": "Hf2Ti3Cu2", "space_group": "R3m", "property": "relaxed structure and formation energy", "method": {"name": "r²SCAN", "program": "dft", "known_error": "On alloys and other crystals with few anions or none in our tests, it missed measured formation enthalpies by 0.05 eV per atom and volumes by 1.5% on average. Its competing phases and elements may have used any of our builds. Put on one zero, their energies agreed within 0.13 meV per atom in nine of ten, but about one magnetic run in fifty ended in another state."}, "notes": ["A learned potential took the relaxation's first steps, and DFT finished it. No distortion of lower symmetry was looked for, except any that an order of spins or orbitals brings, so the crystal may be unstable against one.", "The values with spin–orbit coupling rest on a further run, with no atom moved and the spins started along c. All the others leave it out.", "The hull is built from a list of measured and predicted phases of these elements, in the same method. Most of those were relaxed by a learned potential and then loosely by DFT, which in a few left the potential's cell as it was.", "In our tests the cohesive energies of 22 transition metals missed by 0.4 eV per atom on average, and a compound carries its elements' errors in proportion.", "The states at the Fermi level are averaged over about 0.1 eV.", "A label such as Hf1 counts that element's sites, in the structure's order.", "The formation energy is relative to hcp Hf, ω-Ti (lower in r²SCAN than its usual form) and fcc Cu.", "Our list of phases has no other structure of this formula, so none was compared.", "r²SCAN can give a metal moments that are too large, or that the real one lacks, and can choose the wrong order."], "structure": {"cell": {"a": 4.558, "c": 19.807}, "sites": [["Hf", "3a", 0, 0, 0], ["Hf", "3a", 0, 0, 0.4317], ["Ti", "3a", 0, 0, 0.1671], ["Ti", "3a", 0, 0, 0.5775], ["Ti", "3a", 0, 0, 0.8485], ["Cu", "3a", 0, 0, 0.2938], ["Cu", "3a", 0, 0, 0.7159]], "relaxed_in": "r²SCAN", "before_relaxation": {"source": "a calculated one from the Open Quantum Materials Database", "space_group": "R3m", "cell": {"a": 4.528, "c": 19.907}, "sites": [["Hf", "3a", 0, 0, 0], ["Hf", "3a", 0, 0, 0.4323], ["Ti", "3a", 0, 0, 0.1669], ["Ti", "3a", 0, 0, 0.576], ["Ti", "3a", 0, 0, 0.8488], ["Cu", "3a", 0, 0, 0.2938], ["Cu", "3a", 0, 0, 0.7145]]}}, "values": {"formation_energy_eV_per_atom": -0.029, "energy_above_hull_meV_per_atom": 87, "cohesive_energy_eV_per_atom": 4.97, "band_gap_eV": 0.0, "states_at_fermi_level_per_eV_per_atom": 0.64, "unenhanced_sommerfeld_coefficient_mJ_per_K2_per_mol_of_atoms": 1.5, "density_g_per_cm3": 8.77, "volume_Å3_per_atom": 16.97, "magnetic_order": "antiferromagnetic", "kind_of_order_is_decided_in_this_method": true, "net_moment_μB_per_formula_unit": 0.0, "formation_energy_with_spin_orbit_eV_per_atom": -0.032, "band_gap_with_spin_orbit_eV": 0.0, "states_at_fermi_level_with_spin_orbit_per_eV_per_atom": 0.63, "dimensions_of_bonding": 3, "is_polar": true, "nearest_neighbours_Å": {"Ti–Cu": 2.51, "Hf–Cu": 2.73}, "neighbours": {"Hf1": "6 Cu (3 at 2.75 and 3 at 2.81 Å), 5 Ti (1 at 3.00, 3 at 3.17 and 1 at 3.31 Å) and 3 Hf at 3.27 Å", "Hf2": "4 Cu (1 at 2.73 and 3 at 2.81 Å), 7 Ti (1 at 2.89, 3 at 2.96 and 3 at 3.11 Å) and 3 Hf at 3.27 Å", "Ti1": "1 Cu at 2.51 Å, 6 Ti (3 at 2.65 and 3 at 3.04 Å) and 4 Hf (3 at 2.96 and 1 at 3.31 Å)", "Ti2": "4 Cu (1 at 2.74 and 3 at 2.81 Å), 4 Hf (1 at 2.89 and 3 at 3.17 Å) and 6 Ti (3 at 2.91 and 3 at 3.04 Å)", "Ti3": "1 Cu at 2.63 Å, 6 Ti (3 at 2.65 and 3 at 2.91 Å) and 4 Hf (1 at 3.00 and 3 at 3.11 Å)", "Cu1": "4 Ti (1 at 2.51 and 3 at 2.81 Å), 4 Hf (1 at 2.73 and 3 at 2.75 Å) and 3 Cu at 3.16 Å", "Cu2": "2 Ti at 2.63 and 2.74 Å, 6 Hf at 2.81 Å and 3 Cu at 3.16 Å"}, "lowest_mixture_of_other_formulas": [{"formula": "Hf2Cu", "space_group": "I4/mmm", "share_of_atoms": 0.429, "formation_energy_eV_per_atom": -0.153, "structure_is_from": "the Materials Project"}, {"formula": "Ti2Cu", "space_group": "I4/mmm", "share_of_atoms": 0.429, "formation_energy_eV_per_atom": -0.117, "structure_is_from": "the Materials Project"}, {"formula": "Ti", "share_of_atoms": 0.143}], "energy_above_that_mixture_meV_per_atom": 87}, "run_times": {"relaxation_and_ground_state": ["The learned potential PET-MAD, first guess at the structure, which DFT may not use (7 atoms): 16 s on 4 vCPUs (AMD EPYC).", "r²SCAN single point, 13 runs: from 12 s (7 atoms, 320 k-points, spin-polarised, light settings) to 61 s (14 atoms, 169 k-points, spin-polarised, light settings) on 4 vCPUs, summing to 6.9 min.", "r²SCAN single point, 9 runs (14 atoms, spin-polarised): from 40 s (196 k-points, light settings) to 1.9 min (160 k-points, light settings) on 16 vCPUs, summing to 10 min.", "r²SCAN relaxation, 2 runs (spin-polarised): 42 s (7 atoms, 320 k-points, 5 steps) and 1.9 min (14 atoms, 432 k-points, 6 steps) on 16 vCPUs (Intel Xeon).", "r²SCAN single point with band energies (14 atoms, 432 k-points, bands at 111 k-points, spin-polarised): 64 s on 16 vCPUs (AMD EPYC).", "r²SCAN single point with density of states (14 atoms, 100 k-points, 800-point k-mesh for the density of states, spin-polarised): 15 s on 16 vCPUs (AMD EPYC).", "r²SCAN+SOC single point with density of states (14 atoms, 100 k-points, 800-point k-mesh for the density of states): 57 s on 16 vCPUs (Intel Xeon).", "Together these used 4.5 vCPU-hours."]}}